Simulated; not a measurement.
{"series": "A molecule parts over two of the surface's atoms (the proton's relay: none; the surface: fluorinated anatase TiO₂(101), with 5.2 terminal F and 5.2 bridging F per nm²; the site: 1; the cation's halogens: F₂; the atoms to which its halves are drawn: Ti and O)", "what_changes": "the etchant", "about": "These values are gathered from the members' own records, and the series may have further members that aren't given here. A pair of members is compared in the methods that have both. The methods disagree on it if two put it in opposite orders, each by more than any stated margin, and it's otherwise too close to tell if one is within that margin. Signs are counted likewise. A percentage is null where the mean size is within the margin. Agreement between methods doesn't show that they're right.", "quantities": [{"quantity": "the barrier from the lowest earlier minimum on the surface to the saddle, in eV", "methods_and_checks": ["Plane-wave PAW DFT on slabs in VASP 6.6.1, with no zero-point terms. A learned potential proposed the structures, r²SCAN+rVV10 converged them, and any other method is a single point on those. This sort of step hasn't been checked against measurements. Where 17 saddles from the same search were set against experiments, mostly for small molecules on silicon and metals, r²SCAN+rVV10's energy from the gas was off by 0.38 eV on average (70% of their mean size), and too low in 16. These checks, and any counts of repeated searches, are from calculations in our DFT code, another code. The quickest 26 of 28 steps that were searched afresh in both codes had the same sort of outcome, though in one a search found only a part of the path. Their r²SCAN+rVV10 barriers and other energies differed by a mean 0.018 eV (under 2%), and by at most 0.05 eV but for two reaction energies (0.13 and 0.28 eV), whose searches probably found different products. The other 2 weren't compared. RPBE has no dispersion term, so can put a state that dispersion binds, as it does a large adsorbed molecule, far too high. The methods' agreement is therefore also counted without it."], "members": [{"member": "HCl", "r²SCAN+rVV10": 1.33, "HSE06-D3(BJ)": 1.55, "rev-vdW-DF2": 1.31, "RPBE": 1.51}, {"member": "HF", "r²SCAN+rVV10": 1.07, "HSE06-D3(BJ)": 1.34, "rev-vdW-DF2": 1.1, "RPBE": 1.38}], "agreement": {"margin": 0.03, "all methods but RPBE": {"on_each_member's_sign": {"agree": 2, "disagree": 0}, "on_each_pair's_order": {"agree": 1, "disagree": 0}}, "all methods": {"on_each_member's_sign": {"agree": 2, "disagree": 0}, "on_each_pair's_order": {"agree": 1, "disagree": 0}}, "HSE06-D3(BJ) against r²SCAN+rVV10": {"on_each_member's_sign": {"agree": 2, "disagree": 0}, "on_each_pair's_order": {"agree": 1, "disagree": 0}, "mean_difference": 0.245, "mean_absolute_difference_as_percent_of_the_mean_size": 20.4, "mean_absolute_difference_in_changes_between_members_as_percent_of_their_mean_size": 19.2}, "rev-vdW-DF2 against r²SCAN+rVV10": {"on_each_member's_sign": {"agree": 2, "disagree": 0}, "on_each_pair's_order": {"agree": 1, "disagree": 0}, "mean_difference": 0.005, "mean_absolute_difference_as_percent_of_the_mean_size": 2.1, "mean_absolute_difference_in_changes_between_members_as_percent_of_their_mean_size": 19.2}, "RPBE against r²SCAN+rVV10": {"on_each_member's_sign": {"agree": 2, "disagree": 0}, "on_each_pair's_order": {"agree": 1, "disagree": 0}, "mean_difference": 0.245, "mean_absolute_difference_as_percent_of_the_mean_size": 20.4, "mean_absolute_difference_in_changes_between_members_as_percent_of_their_mean_size": 50.0}}}, {"quantity": "the largest rise on the whole way from the reactants to the products, any desorption included, in eV", "methods_and_checks": ["Plane-wave PAW DFT on slabs in VASP 6.6.1, with no zero-point terms. A learned potential proposed the structures, r²SCAN+rVV10 converged them, and any other method is a single point on those. This sort of step hasn't been checked against measurements. Where 17 saddles from the same search were set against experiments, mostly for small molecules on silicon and metals, r²SCAN+rVV10's energy from the gas was off by 0.38 eV on average (70% of their mean size), and too low in 16. These checks, and any counts of repeated searches, are from calculations in our DFT code, another code. The quickest 26 of 28 steps that were searched afresh in both codes had the same sort of outcome, though in one a search found only a part of the path. Their r²SCAN+rVV10 barriers and other energies differed by a mean 0.018 eV (under 2%), and by at most 0.05 eV but for two reaction energies (0.13 and 0.28 eV), whose searches probably found different products. The other 2 weren't compared. RPBE has no dispersion term, so can put a state that dispersion binds, as it does a large adsorbed molecule, far too high. The methods' agreement is therefore also counted without it."], "members": [{"member": "HCl", "r²SCAN+rVV10": 1.33, "HSE06-D3(BJ)": 1.55, "rev-vdW-DF2": 1.31, "RPBE": 1.58}, {"member": "HF", "r²SCAN+rVV10": 1.07, "HSE06-D3(BJ)": 1.34, "rev-vdW-DF2": 1.1, "RPBE": 1.38}], "agreement": {"margin": 0.03, "all methods but RPBE": {"on_each_member's_sign": {"agree": 2, "disagree": 0}, "on_each_pair's_order": {"agree": 1, "disagree": 0}}, "all methods": {"on_each_member's_sign": {"agree": 2, "disagree": 0}, "on_each_pair's_order": {"agree": 1, "disagree": 0}}, "HSE06-D3(BJ) against r²SCAN+rVV10": {"on_each_member's_sign": {"agree": 2, "disagree": 0}, "on_each_pair's_order": {"agree": 1, "disagree": 0}, "mean_difference": 0.245, "mean_absolute_difference_as_percent_of_the_mean_size": 20.4, "mean_absolute_difference_in_changes_between_members_as_percent_of_their_mean_size": 19.2}, "rev-vdW-DF2 against r²SCAN+rVV10": {"on_each_member's_sign": {"agree": 2, "disagree": 0}, "on_each_pair's_order": {"agree": 1, "disagree": 0}, "mean_difference": 0.005, "mean_absolute_difference_as_percent_of_the_mean_size": 2.1, "mean_absolute_difference_in_changes_between_members_as_percent_of_their_mean_size": 19.2}, "RPBE against r²SCAN+rVV10": {"on_each_member's_sign": {"agree": 2, "disagree": 0}, "on_each_pair's_order": {"agree": 1, "disagree": 0}, "mean_difference": 0.28, "mean_absolute_difference_as_percent_of_the_mean_size": 23.3, "mean_absolute_difference_in_changes_between_members_as_percent_of_their_mean_size": 23.1}}}, {"quantity": "the saddle's energy from the gas, in eV", "methods_and_checks": ["Plane-wave PAW DFT on slabs in VASP 6.6.1, with no zero-point terms. A learned potential proposed the structures, r²SCAN+rVV10 converged them, and any other method is a single point on those. This sort of step hasn't been checked against measurements. Where 17 saddles from the same search were set against experiments, mostly for small molecules on silicon and metals, r²SCAN+rVV10's energy from the gas was off by 0.38 eV on average (70% of their mean size), and too low in 16. These checks, and any counts of repeated searches, are from calculations in our DFT code, another code. The quickest 26 of 28 steps that were searched afresh in both codes had the same sort of outcome, though in one a search found only a part of the path. Their r²SCAN+rVV10 barriers and other energies differed by a mean 0.018 eV (under 2%), and by at most 0.05 eV but for two reaction energies (0.13 and 0.28 eV), whose searches probably found different products. The other 2 weren't compared. RPBE has no dispersion term, so can put a state that dispersion binds, as it does a large adsorbed molecule, far too high. The methods' agreement is therefore also counted without it."], "members": [{"member": "HCl", "r²SCAN+rVV10": 1.13, "HSE06-D3(BJ)": 1.34, "rev-vdW-DF2": 1.15, "RPBE": 1.58}, {"member": "HF", "r²SCAN+rVV10": 0.8, "HSE06-D3(BJ)": 1.13, "rev-vdW-DF2": 0.9, "RPBE": 1.38}], "agreement": {"margin": 0.03, "all methods but RPBE": {"on_each_member's_sign": {"agree": 2, "disagree": 0}, "on_each_pair's_order": {"agree": 1, "disagree": 0}}, "all methods": {"on_each_member's_sign": {"agree": 2, "disagree": 0}, "on_each_pair's_order": {"agree": 1, "disagree": 0}}, "HSE06-D3(BJ) against r²SCAN+rVV10": {"on_each_member's_sign": {"agree": 2, "disagree": 0}, "on_each_pair's_order": {"agree": 1, "disagree": 0}, "mean_difference": 0.27, "mean_absolute_difference_as_percent_of_the_mean_size": 28.0, "mean_absolute_difference_in_changes_between_members_as_percent_of_their_mean_size": 36.4}, "rev-vdW-DF2 against r²SCAN+rVV10": {"on_each_member's_sign": {"agree": 2, "disagree": 0}, "on_each_pair's_order": {"agree": 1, "disagree": 0}, "mean_difference": 0.06, "mean_absolute_difference_as_percent_of_the_mean_size": 6.2, "mean_absolute_difference_in_changes_between_members_as_percent_of_their_mean_size": 24.2}, "RPBE against r²SCAN+rVV10": {"on_each_member's_sign": {"agree": 2, "disagree": 0}, "on_each_pair's_order": {"agree": 1, "disagree": 0}, "mean_difference": 0.515, "mean_absolute_difference_as_percent_of_the_mean_size": 53.4, "mean_absolute_difference_in_changes_between_members_as_percent_of_their_mean_size": 39.4}}}, {"quantity": "the adsorption energy, in eV", "methods_and_checks": ["Plane-wave PAW DFT on slabs in VASP 6.6.1, with no zero-point terms. A learned potential proposed the structures, r²SCAN+rVV10 converged them, and any other method is a single point on those. This sort of step hasn't been checked against measurements. Where 17 saddles from the same search were set against experiments, mostly for small molecules on silicon and metals, r²SCAN+rVV10's energy from the gas was off by 0.38 eV on average (70% of their mean size), and too low in 16. These checks, and any counts of repeated searches, are from calculations in our DFT code, another code. The quickest 26 of 28 steps that were searched afresh in both codes had the same sort of outcome, though in one a search found only a part of the path. Their r²SCAN+rVV10 barriers and other energies differed by a mean 0.018 eV (under 2%), and by at most 0.05 eV but for two reaction energies (0.13 and 0.28 eV), whose searches probably found different products. The other 2 weren't compared. RPBE has no dispersion term, so can put a state that dispersion binds, as it does a large adsorbed molecule, far too high. The methods' agreement is therefore also counted without it."], "members": [{"member": "HCl", "r²SCAN+rVV10": -0.2, "HSE06-D3(BJ)": -0.21, "rev-vdW-DF2": -0.16, "RPBE": 0.07}, {"member": "HF", "r²SCAN+rVV10": -0.26, "HSE06-D3(BJ)": -0.2, "rev-vdW-DF2": -0.2, "RPBE": 0.01}], "agreement": {"margin": 0.03, "all methods but RPBE": {"on_each_member's_sign": {"agree": 2, "disagree": 0}, "on_each_pair's_order": {"agree": 0, "disagree": 0, "too_close_to_tell": 1}}, "all methods": {"on_each_member's_sign": {"agree": 0, "disagree": 1, "too_close_to_tell": 1}, "on_each_pair's_order": {"agree": 0, "disagree": 0, "too_close_to_tell": 1}}, "HSE06-D3(BJ) against r²SCAN+rVV10": {"on_each_member's_sign": {"agree": 2, "disagree": 0}, "on_each_pair's_order": {"agree": 0, "disagree": 0, "too_close_to_tell": 1}, "mean_difference": 0.025, "mean_absolute_difference_as_percent_of_the_mean_size": 15.2, "mean_absolute_difference_in_changes_between_members_as_percent_of_their_mean_size": 116.7}, "rev-vdW-DF2 against r²SCAN+rVV10": {"on_each_member's_sign": {"agree": 2, "disagree": 0}, "on_each_pair's_order": {"agree": 1, "disagree": 0}, "mean_difference": 0.05, "mean_absolute_difference_as_percent_of_the_mean_size": 21.7, "mean_absolute_difference_in_changes_between_members_as_percent_of_their_mean_size": 33.3}, "RPBE against r²SCAN+rVV10": {"on_each_member's_sign": {"agree": 0, "disagree": 1, "too_close_to_tell": 1}, "on_each_pair's_order": {"agree": 1, "disagree": 0}, "mean_difference": 0.27, "mean_absolute_difference_as_percent_of_the_mean_size": 117.4, "mean_absolute_difference_in_changes_between_members_as_percent_of_their_mean_size": 0.0}}}, {"quantity": "the reaction energy, in eV", "methods_and_checks": ["Plane-wave PAW DFT on slabs in VASP 6.6.1, with no zero-point terms. A learned potential proposed the structures, r²SCAN+rVV10 converged them, and any other method is a single point on those. This sort of step hasn't been checked against measurements. Where 17 saddles from the same search were set against experiments, mostly for small molecules on silicon and metals, r²SCAN+rVV10's energy from the gas was off by 0.38 eV on average (70% of their mean size), and too low in 16. These checks, and any counts of repeated searches, are from calculations in our DFT code, another code. The quickest 26 of 28 steps that were searched afresh in both codes had the same sort of outcome, though in one a search found only a part of the path. Their r²SCAN+rVV10 barriers and other energies differed by a mean 0.018 eV (under 2%), and by at most 0.05 eV but for two reaction energies (0.13 and 0.28 eV), whose searches probably found different products. The other 2 weren't compared. RPBE has no dispersion term, so can put a state that dispersion binds, as it does a large adsorbed molecule, far too high. The methods' agreement is therefore also counted without it."], "members": [{"member": "HCl", "note": "Its path ends as *TiF₂–Cl + H (on 1 O). It's to the lowest product found, which is at another bond or site than the path. The path's own is +1.04 eV in r²SCAN+rVV10. r²SCAN+rVV10 chose that product, and in RPBE the record's other one is lower. ", "r²SCAN+rVV10": 0.72, "HSE06-D3(BJ)": 0.9, "rev-vdW-DF2": 0.83}, {"member": "HF", "note": "Its path ends as *TiF₂–F + H (on 1 O). ", "r²SCAN+rVV10": 0.4, "HSE06-D3(BJ)": 0.7, "rev-vdW-DF2": 0.54, "RPBE": 0.98}]}]}